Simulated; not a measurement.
{"formula": "LaY(AsO4)2", "space_group": "I-4", "property": "spin–orbit splittings at the band edges", "method": {"name": "r²SCAN with spin–orbit coupling", "program": "dft", "known_error": "In our tests on 11 semiconductors with no atom heavier than tellurium, r²SCAN's split-off energies were typically 5% under the measured ones (in Carrier and Wei, arXiv:cond-mat/0403409), while its gaps are usually too narrow, and its spin splittings have had only one test against measurement (Sakano et al., arXiv:1205.3005)."}, "notes": ["The bands, and so the gap, were made self-consistent with spin–orbit coupling, with no atom moved.", "The remaining notes are on the crystal's structure and ground state.", "The gap in r²SCAN is typically 20 to 30% too narrow, by our tests."], "structure": {"cell": {"a": 5.094, "c": 11.561}, "sites": [["La", "2a", 0, 0, 0], ["Y", "2c", 0, 0.5, 0.25], ["As", "2b", 0, 0, 0.5], ["As", "2d", 0, 0.5, 0.75], ["O", "8g", 0.129, 0.2477, 0.4199], ["O", "8g", 0.147, 0.7465, 0.8245]], "relaxed_in": "r²SCAN", "starting_structure": "a calculated one from the Alexandria database"}, "values": {"r²SCAN_gap_without_the_coupling_eV": 4.89, "r²SCAN_gap_with_the_coupling_eV": 4.88, "valence_top_at": "Γ", "conduction_bottom_at": "Γ", "valence_spin_splitting_meV": 0, "valence_spin_splitting_coefficient_α_eV_Å": "under 0.05", "conduction_spin_splitting_meV": 0, "conduction_spin_splitting_coefficient_α_eV_Å": "under 0.05"}, "ground_state": {"method": "r²SCAN", "program": "dft", "energy_above_hull_meV_per_atom": 24, "magnetic_order": "none"}, "notes_on_the_results": {"notes": ["Without the coupling, neither edge is a threefold level that lies clear of the other bands, so no split-off energy is given.", "Spins at the valence edge: the band's two branches lie within 1 meV of each other. Near Γ they have no splitting that is linear in k, or one with a coefficient under 0.05 eV Å.", "Spins at the conduction edge: the band's two branches lie within 1 meV of each other. Near Γ they have no splitting that is linear in k, or one with a coefficient under 0.05 eV Å. The fit gives about 0.019, which is too small to be resolved here."]}, "run_times": {"this_property": ["r²SCAN+SOC single point with band energies (12 atoms, 75 k-points, with a search for the band edges over many further k-points): 24 s on 16 vCPUs (AMD EPYC)."]}}